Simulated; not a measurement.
{"formula": "C4H10Cl4O2W", "space_group": "Cc", "property": "orbital make-up of the electronic states", "method": {"name": "r²SCAN+rVV10, with Löwdin's projections of the states", "program": "our DFT code", "known_error": "In our tests on 61 crystals, our DFT code and VASP agreed within 0.05 eV on a centre and 1 point on a share nine times in ten, but another choice of orbitals often changes a share by 10 to 60% of itself, and typically moves a centre by 0.1 eV, or by 0.3 for an early metal's d and 0.7 for a metal's p."}, "notes": ["Our DFT code projects the states on free atoms' orbitals, made orthogonal by Löwdin's method, and our own script averages over energy, so counts and shares are approximate.", "A shell's centre is the mean energy of the middle 80% of its filled states, over all its element's atoms, and its marks are the means around their 10% and 90% points. Its count includes its share of the bonds, so a formally empty shell has one too.", "What a shell has below the lowest energy that is counted, as in the 2s bands of N, O and F, is left out, so its count can be short.", "Energies are from the valence-band top, and states are counted down to −12 eV. A shell may have gaps between its marks, so its centre is a mean and needn't be a level. Weight in a distant band can pull a mark far out, and the centre too.", "The shares of the highest filled and the lowest empty state are means over any states that are degenerate with them. Those within 0.3 eV can differ, since a flatter band nearby can outweigh that state.", "The rest of the states lies in shells that aren't named, such as most elements' outer s, or in no orbital, as between the atoms. Most metals' empty p shells aren't projected on, so their neighbours' counts and shares take in part of that weight.", "These states are calculated without spin–orbit coupling, which would split W 5d.", "The remaining notes are on the crystal's structure and ground state.", "Without a U, the gap in r²SCAN+rVV10 of a compound with moments on an open d shell can be several times too narrow.", "The magnetic orders were compared without spin–orbit coupling, which is strong on W, and can change which is lowest.", "r²SCAN+rVV10 can choose the wrong magnetic order, or give one to a crystal that really has none."], "caution": "The crystal's structure or ground state is in some doubt; see the notes after the results.", "values": {"filled_shells": {"W 5d": {"electrons_per_atom": 3.9, "centre_eV": -3.43, "lower_mark_eV": -6.5, "upper_mark_eV": -0.1}, "H 1s": {"electrons_per_atom": 0.6, "centre_eV": -6.39, "lower_mark_eV": -9.8, "upper_mark_eV": -3.7}, "C 2p": {"electrons_per_atom": 2.8, "centre_eV": -6.85, "lower_mark_eV": -9.2, "upper_mark_eV": -4.5}, "O 2p": {"electrons_per_atom": 4.1, "centre_eV": -6.52, "lower_mark_eV": -9.4, "upper_mark_eV": -3.0}, "Cl 3p": {"electrons_per_atom": 5.4, "centre_eV": -3.7, "lower_mark_eV": -5.3, "upper_mark_eV": -2.6}}, "shares_within_0.3_eV_of_the_valence_band_top_percent": {"W 5d": 63, "Cl 3p": 31, "O 2p": 3, "H 1s": 1, "C 2p": 1, "the rest": 2}, "shares_within_0.3_eV_of_the_conduction_band_bottom_percent": {"W 5d": 67, "Cl 3p": 25, "O 2p": 3, "C 2p": 1, "the rest": 3}, "shares_of_the_highest_filled_state_percent": {"W 5d": 62, "Cl 3p": 31, "O 2p": 3, "H 1s": 1, "C 2p": 1, "the rest": 2}, "shares_of_the_lowest_empty_state_percent": {"W 5d": 68, "Cl 3p": 26, "O 2p": 2, "H 1s": 1, "the rest": 3}, "other_spins_edge_below_the_valence_band_top_eV": 2.53, "other_spins_edge_above_the_conduction_band_bottom_eV": 0.73, "top_and_bottom_have_opposite_spins": false}, "structure": {"cell": {"a": 8.067, "b": 11.187, "c": 11.489, "beta": 89.55}, "sites": [["W", "4a", -0.0001, 0.23, 0.0021], ["H", "4a", 0.0095, 0.3128, 0.4986], ["H", "4a", 0.082, 0.1132, 0.4011], ["H", "4a", 0.1065, 0.2068, 0.5925], ["H", "4a", 0.1088, 0.4664, 0.623], ["H", "4a", 0.1733, 0.2397, 0.33], ["H", "4a", 0.2133, 0.3588, 0.7135], ["H", "4a", 0.2841, 0.0184, 0.8463], ["H", "4a", 0.3262, 0.4791, 0.6472], ["H", "4a", 0.3888, 0.0932, 0.2615], ["H", "4a", 0.4983, 0.015, 0.3732], ["C", "4a", 0.1224, 0.2619, 0.5145], ["C", "4a", 0.1682, 0.1878, 0.4104], ["C", "4a", 0.2234, 0.4174, 0.6378], ["C", "4a", 0.3792, 0.9493, 0.8467], ["O", "4a", 0.2571, 0.3455, 0.5353], ["O", "4a", 0.332, 0.1395, 0.4322], ["Cl", "4a", 0.1513, 0.0743, 0.0816], ["Cl", "4a", 0.2378, 0.3386, 0.9584], ["Cl", "4a", 0.4497, 0.1731, 0.6797], ["Cl", "4a", 0.478, 0.3588, 0.3179]], "relaxed_in": "r²SCAN+rVV10", "starting_structure": "a measured one from the Crystallography Open Database"}, "ground_state": {"method": "r²SCAN+rVV10", "program": "our DFT code", "energy_above_hull_meV_per_atom": 163, "magnetic_order": "ferromagnetic", "kind_of_order_is_decided_in_this_method": false}, "notes_on_the_results": {"notes": ["The remaining notes are on the crystal's structure and ground state.", "The magnetic order is undecided, since the lowest states are too close to rank with confidence."]}, "run_times": {"this_property": ["Our DFT code, r²SCAN+rVV10 single point with density of states (42 atoms, 75 k-points, 405-point k-mesh for the density of states, spin-polarised): 7.4 min on 16 vCPUs (Intel Xeon)."]}}